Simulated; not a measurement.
{"formula": "SrHf(PO4)2", "space_group": "C2/c", "property": "electronic permittivity and Born charges", "method": {"name": "HSE06 perturbation theory, with the ions held, on the structure from r²SCAN", "program": "dft", "known_error": "In our tests of HSE06 on 19 crystals without moments, the electronic permittivity was typically 2% from the measured one, and at worst 35% too low."}, "notes": ["The indices and the reflectance, at normal incidence, hold well below the gap and above the vibrations, and the polarisability is by Clausius and Mossotti's relation. A single permittivity is a mean over directions, and the single index and the reflectance follow from the mean electronic permittivity. The principal indices are listed lowest first, and the birefringence is their spread.", "Tensors have x along a and y in the plane of a and b, and a Born tensor is that of the atom at its site's listed position, with a row for each direction of the field. An element's sites are numbered in the structure's order.", "The structure's stability wasn't tested in HSE06.", "The values leave out spin–orbit coupling.", "The remaining notes are on the crystal's structure and ground state.", "The gap in r²SCAN is typically 20 to 30% too narrow, by our tests."], "caution": "The crystal's structure or ground state is in some doubt; see the notes after the results.", "values": {"electronic_permittivity": 2.73, "refractive_index": 1.65, "principal_refractive_indices": [1.639, 1.654, 1.666], "birefringence": 0.027, "reflectance_below_the_gap": 0.061, "electronic_polarisability_Å3_per_formula_unit": 14.6, "electronic_permittivity_tensor": [[2.75, 0, -0.04], [0, 2.74, 0], [-0.04, 0, 2.72]], "born_charges_e": [{"site": "Sr", "mean": 2.55, "tensor": [[2.82, 0, 0.28], [0, 2.3, 0], [0.06, 0, 2.52]]}, {"site": "Hf", "mean": 5.12, "tensor": [[4.89, -0.01, -1.13], [-0.02, 5.14, 0.22], [0.21, -0.34, 5.32]]}, {"site": "P", "mean": 3.82, "tensor": [[3.68, -0.13, 0.17], [-0.04, 4.14, 0.05], [-0.6, -0.13, 3.65]]}, {"site": "O1", "mean": -1.65, "tensor": [[-1.69, 0.27, -0.48], [0.2, -1.32, 0.05], [-0.25, 0.11, -1.95]]}, {"site": "O2", "mean": -2.0, "tensor": [[-1.53, 0.03, -0.25], [-0.17, -2.73, -1.0], [-0.31, -0.93, -1.73]]}, {"site": "O3", "mean": -2.01, "tensor": [[-1.47, -0.13, -0.21], [-0.36, -2.66, -1.05], [-0.35, -1.04, -1.89]]}, {"site": "O4", "mean": -2.0, "tensor": [[-2.85, -0.02, 1.19], [0.01, -1.15, 0.01], [1.36, 0.09, -2.0]]}]}, "structure": {"cell": {"a": 16.957, "b": 5.293, "c": 8.345, "beta": 117.28}, "sites": [["Sr", "4e", 0, 0.6737, 0.25], ["Hf", "4c", 0.25, 0.25, 0], ["P", "8f", 0.1373, 0.2358, 0.2508], ["O", "8f", 0.0463, 0.2835, 0.0981], ["O", "8f", 0.1403, 0.0198, 0.8451], ["O", "8f", 0.1602, 0.4532, 0.3913], ["O", "8f", 0.2116, 0.2273, 0.1951]], "relaxed_in": "r²SCAN", "starting_structure": "a guess, made by putting other elements into another crystal's structure, and relaxing or resizing it with learned potentials"}, "ground_state": {"method": "r²SCAN", "program": "dft", "energy_above_hull_meV_per_atom": 4, "magnetic_order": "none"}, "notes_on_the_results": {"notes": ["The remaining notes are on the crystal's structure and ground state.", "Learned potentials relaxed some other structures of this formula and put them higher, and DFT didn't calculate them, so one may still be lower."]}, "run_times": {"this_property": ["HSE06 single point (24 atoms, 9 k-points): 15 s on 16 vCPUs (Intel Xeon).", "HSE06 DFPT permittivity and Born charges with their ground state (24 atoms, 9 k-points, further k-points of its own for the field's response): 2.9 min on 16 vCPUs (Intel Xeon).", "Together these used 50 vCPU-minutes."]}}